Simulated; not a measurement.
{"series": "Knocking atoms off Si(111), with one H on each top Si atom, then modified (added H: 6 in the cell, or 5.2 per nm²), along the normal", "what_changes": "the kicked atoms", "about": "These values are gathered from the members' own records, and the series may have further members that aren't given here. A pair of members is compared in the methods that have both. The methods disagree on it if two put it in opposite orders, each by more than any stated margin, and it's otherwise too close to tell if one is within that margin. Signs are counted likewise. A percentage is null where the mean size is within the margin. Agreement between methods doesn't show that they're right.", "quantities": [{"quantity": "the least kick that takes it off, in eV", "methods_and_checks": ["Molecular dynamics in r²SCAN in VASP, on few k-points, with each threshold found to within 3%. Where surfaces are compared, each has one site, chosen for its few bonds to the host, and beside a foreign atom if any is. It needn't be the easiest site. A group's atoms all get the same velocity, and the threshold for a recoil of just one of them could be quite different. A sample was searched again in other functionals. Three thresholds in r²SCAN were checked against electron-beam damage. A threshold's largest part is the energy to free an atom, which was checked by 24 elements' cohesive energies, without zero-point or spin–orbit terms. In r²SCAN those are a mean of 0.36 eV (6%) off, and the differences between elements 0.51 eV (25%), of which 94% have the right sign. The three thresholds meet the marks that were set beforehand, but those differences miss theirs, of 20%, so a comparison between elemental solids is rough."], "members": [{"member": "H from atom 76, with 1 bond to Si", "r²SCAN": 4.18}, {"member": "SiH₃ from atom 52, with 1 bond to Si", "r²SCAN": 3.79}]}, {"quantity": "the frozen removal energy, in eV", "methods_and_checks": ["In VASP, on few k-points. The energy to take the kicked atoms far away with every atom frozen, theirs and the slab's, as single points on the r²SCAN structure. The slab and the free atoms are each neutral, and each the lowest that a few starting spins led to. The other methods start from r²SCAN's electronic states, and only rVV10 has long-range dispersion. Nothing relaxes, so it's more than a desorption energy. It can't be measured."], "members": [{"member": "H from atom 76, with 1 bond to Si", "r²SCAN": 3.82, "r²SCAN+rVV10": 3.83, "PBEsol": 3.85, "RPBE": 3.69, "HSE06": 3.81}, {"member": "SiH₃ from atom 52, with 1 bond to Si", "r²SCAN": 2.92, "r²SCAN+rVV10": 3.08, "PBEsol": 3.07, "RPBE": 2.63, "HSE06": 2.95}], "agreement": {"margin": 0.1, "all methods": {"on_each_member's_sign": {"agree": 2, "disagree": 0}, "on_each_pair's_order": {"agree": 1, "disagree": 0}}, "r²SCAN+rVV10 against r²SCAN": {"on_each_member's_sign": {"agree": 2, "disagree": 0}, "on_each_pair's_order": {"agree": 1, "disagree": 0}, "mean_difference": 0.085, "mean_absolute_difference_as_percent_of_the_mean_size": 2.5, "mean_absolute_difference_in_changes_between_members_as_percent_of_their_mean_size": 16.7}, "PBEsol against r²SCAN": {"on_each_member's_sign": {"agree": 2, "disagree": 0}, "on_each_pair's_order": {"agree": 1, "disagree": 0}, "mean_difference": 0.09, "mean_absolute_difference_as_percent_of_the_mean_size": 2.7, "mean_absolute_difference_in_changes_between_members_as_percent_of_their_mean_size": 13.3}, "RPBE against r²SCAN": {"on_each_member's_sign": {"agree": 2, "disagree": 0}, "on_each_pair's_order": {"agree": 1, "disagree": 0}, "mean_difference": -0.21, "mean_absolute_difference_as_percent_of_the_mean_size": 6.2, "mean_absolute_difference_in_changes_between_members_as_percent_of_their_mean_size": 17.8}, "HSE06 against r²SCAN": {"on_each_member's_sign": {"agree": 2, "disagree": 0}, "on_each_pair's_order": {"agree": 1, "disagree": 0}, "mean_difference": 0.01, "mean_absolute_difference_as_percent_of_the_mean_size": 0.6, "mean_absolute_difference_in_changes_between_members_as_percent_of_their_mean_size": 4.4}}}]}